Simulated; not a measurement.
{"formula": "NH4(H2O2)F", "space_group": "Pnma", "property": "relaxed structure and formation energy", "method": {"name": "r²SCAN+rVV10", "program": "dft", "known_error": "On molecular and organic crystals with hydrogen in our tests, none with a Hubbard U, it put 14 formation energies 0.1 eV per atom below their measured enthalpies, and made volumes 5% too small, on average. Its competing phases and elements may have used any of our builds. Put on one zero, their energies agreed within 0.13 meV per atom in nine of ten, but about one magnetic run in fifty ended in another state."}, "notes": ["A learned potential took the relaxation's first steps, and DFT finished it. No distortion of lower symmetry was looked for, except any that an order of spins or orbitals brings, so the crystal may be unstable against one.", "The hull is built from a list of measured and predicted phases of these elements, in the same method. Most of those were relaxed by a learned potential and then loosely by DFT, which in a few left the potential's cell as it was.", "The formation energy leaves out zero-point energy, which matters with so much hydrogen, and in our tests those of compounds rich in N–H bonds lay 0.06 to 0.19 eV per atom below their measured enthalpies.", "The cohesive energy is relative to free atoms, and not to free molecules.", "A label such as H1 counts that element's sites, in the structure's order.", "Our list of phases has no other structure of this formula, so none was compared.", "In a crystal of molecules, the gap in r²SCAN+rVV10 was typically 35 to 45% narrower than by G₀W₀ in our tests."], "structure": {"cell": {"a": 7.65, "b": 9.048, "c": 4.36}, "sites": [["N", "4c", 0.1947, 0.25, 0.225], ["H", "4c", 0.2677, 0.25, 0.0254], ["H", "4c", 0.2782, 0.25, 0.4128], ["H", "8d", 0.0185, 0.5957, 0.2721], ["H", "8d", 0.117, 0.157, 0.2331], ["O", "8d", 0.0298, 0.5019, 0.6596], ["F", "4c", 0.4076, 0.25, 0.7165]], "relaxed_in": "r²SCAN+rVV10", "before_relaxation": {"source": "a measured one from the Crystallography Open Database", "space_group": "Pnma", "cell": {"a": 8.082, "b": 9.164, "c": 4.434}, "sites": [["N", "4c", 0.2054, 0.25, 0.2294], ["H", "4c", 0.2634, 0.25, 0.043], ["H", "4c", 0.2809, 0.25, 0.397], ["H", "8d", 0.0223, 0.5927, 0.2923], ["H", "8d", 0.1379, 0.1603, 0.247], ["O", "8d", 0.0197, 0.5022, 0.6621], ["F", "4c", 0.4052, 0.25, 0.7179]]}}, "values": {"formation_energy_eV_per_atom": -0.808, "energy_above_hull_meV_per_atom": 271, "cohesive_energy_eV_per_atom": 3.35, "band_gap_eV": 4.55, "gap_is_direct": false, "least_direct_gap_eV": 4.58, "density_g_per_cm3": 1.56, "volume_Å3_per_atom": 7.54, "magnetic_order": "none", "dimensions_of_bonding": 0, "is_polar": false, "nearest_neighbours_Å": {"H–O": 1.0, "N–H": 1.03, "H–F": 1.53}, "neighbours": {"N": "4 H (3 at 1.03 and 1 at 1.04 Å)", "H1 and H2": "1 N at 1.03 to 1.04 Å, facing 1 F at 1.65 to 1.72 Å (N–H···F 174 to 179°)", "H3": "1 O at 1.00 Å, facing 1 F at 1.53 Å (O–H···F 172°)", "H4": "1 N at 1.03 Å, facing 1 O at 1.86 Å (N–H···O 167°)", "O": "1 H at 1.00 Å and 1 O at 1.46 Å", "F": "2 H at 1.53 Å (132° apart)"}, "lowest_mixture_of_other_formulas": [{"formula": "H2O", "space_group": "R-3", "share_of_atoms": 0.5, "formation_energy_eV_per_atom": -1.067, "structure_is_from": "the Materials Project"}, {"formula": "NH4HF2", "space_group": "Pmna", "share_of_atoms": 0.267, "formation_energy_eV_per_atom": -1.183, "structure_is_from": "the Materials Project"}, {"formula": "(H3O)F", "space_group": "Pnma", "share_of_atoms": 0.167, "formation_energy_eV_per_atom": -1.363, "structure_is_from": "the Materials Project"}, {"formula": "N2", "space_group": "P4_2/mnm", "share_of_atoms": 0.067, "formation_energy_eV_per_atom": -0.047, "structure_is_from": "the Materials Project"}], "energy_above_that_mixture_meV_per_atom": 271}, "measured": ["Measured at an unlisted temperature: a = 8.082 Å, b = 9.164 Å and c = 4.434 Å (Sarin et al., Kristallografiya 24, 824, 1979; COD 1542242). The relaxed volume is 8.1% smaller. In the measured cell, the relaxed fractional coordinates put every atom but H within 0.09 Å of its measured place, and every H within 0.19 Å. A measured place of H is often rough, above all where it was found with X-rays, which hardly see H and put it too near the atom that it is bonded to."], "notes_on_the_results": {"notes": ["Its volume ends 8% smaller than in the measured structure from which it began. The calculation leaves out thermal and zero-point expansion.", "The strongest bonds, judged by their lengths, form separate NH₄ and H₂O₂ groups and single F atoms, and the shortest contact between those is H–F at 1.53 Å. Between atoms other than H it is O–F at 2.52 Å.", "The formation energy is relative to N₂ molecules, H₂ molecules, O₂ molecules and F₂ molecules.", "The relaxed crystal is itself among the listed phases, and the Materials Project or the COD lists a sample in its space group.", "No moments survive from a start with parallel spins.", "The band gap is indirect, from Γ to a point near k = (0.04, 0.06, 0.47). The least direct gap lies at a point near k = (0, 0.09, 0.47). Here k is in the reciprocal axes of the conventional cell."]}, "run_times": {"relaxation_and_ground_state": ["The learned potential PET-MAD, first guess at the structure, which DFT may not use (40 atoms): 21 s on 4 vCPUs (AMD EPYC).", "r²SCAN+rVV10 single point (40 atoms, 45 k-points, spin-polarised): 12 s on 16 vCPUs (Intel Xeon).", "r²SCAN+rVV10 relaxation, 2 runs (40 atoms): 12 s (120 k-points, 2 steps) and 27 s (45 k-points, 13 steps) on 16 vCPUs (Intel Xeon).", "r²SCAN+rVV10 single point with band energies, 3 runs (40 atoms, 36 k-points): from 5 s (bands at 37 k-points) to 8 s (bands at 20 k-points) on 16 vCPUs (Intel Xeon), summing to 19 s.", "Together these used 20 vCPU-minutes."]}}